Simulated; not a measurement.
{"formula": "LiSrBi", "space_group": "Pnma", "property": "spin–orbit splittings at the band edges", "method": {"name": "r²SCAN with spin–orbit coupling", "program": "dft", "known_error": "In our tests on 11 semiconductors with no atom heavier than tellurium, r²SCAN's split-off energies were typically 5% under the measured ones (in Carrier and Wei, arXiv:cond-mat/0403409), while its gaps are usually too narrow, and its spin splittings have had only one test against measurement (Sakano et al., arXiv:1205.3005)."}, "notes": ["The bands, and so the gap, were made self-consistent with spin–orbit coupling, with no atom moved.", "The crystal has an inversion, which with time reversal keeps every level twofold, so no band's spins are split.", "Coordinates of k are in the reciprocal axes of the conventional cell.", "The remaining notes are on the crystal's structure and ground state.", "The ground state's two gaps alone don't show whether spin–orbit coupling has inverted the bands.", "Without spin–orbit coupling, the gap in r²SCAN+rVV10 of a compound of Pb, Bi or Po can be far wider than the real one, as it is in PbTe and Bi₂Te₃.", "With spin–orbit coupling a gap in r²SCAN+rVV10 is usually too narrow, unless the bands are inverted, so it needn't be nearer the real one than the gap without."], "caution": "Some of these results are doubtful; see the notes after them.", "structure": {"cell": {"a": 8.148, "b": 4.894, "c": 8.594}, "sites": [["Li", "4c", 0.1589, 0.25, 0.0753], ["Sr", "4c", 0.0038, 0.25, 0.7077], ["Bi", "4c", 0.276, 0.25, 0.4062]], "relaxed_in": "r²SCAN+rVV10", "starting_structure": "a calculated one from the Materials Project"}, "values": {"r²SCAN_gap_without_the_coupling_eV": 0.94, "r²SCAN_gap_with_the_coupling_eV": 0.44, "valence_top_at": "Γ", "conduction_bottom_at": "near k = (0.04, 0, 0)", "valence_spin_splitting_meV": 0, "valence_spin_splitting_coefficient_α_eV_Å": 0, "conduction_spin_splitting_meV": 0, "conduction_spin_splitting_coefficient_α_eV_Å": 0}, "ground_state": {"method": "r²SCAN+rVV10", "program": "dft", "energy_above_hull_meV_per_atom": 0, "magnetic_order": "none"}, "notes_on_the_results": {"notes": ["In so narrow a gap the coupling may have inverted the bands, which this calculation doesn't check.", "Without the coupling, the valence edge at Γ has three levels within 171 meV. With it, the second pair of levels there lies 85 meV lower than the first, and the third 1.34 eV lower. The closest fit to one threefold level has a split-off energy of 1.29 eV. That doesn't count as a value, since without the coupling another level lies 1.01 eV lower, and the coupling here may be strong enough to mingle the two.", "Without the coupling, the conduction edge isn't a threefold level that lies clear of the other bands, so it gets no split-off energy.", "The remaining notes are on the crystal's structure and ground state.", "Only estimates put some other structures of this formula higher, so one may still be lower. They rest partly on a stored DFT result in the DFT code's r²SCAN, shifted by a fit to the scale of the DFT code's r²SCAN+rVV10, and partly on a structure that a learned potential relaxed, and DFT didn't."]}, "run_times": {"this_property": ["r²SCAN single point, 2 runs (12 atoms): 11 s (45 k-points) and 28 s (128 k-points) on 4 vCPUs (Intel Xeon).", "r²SCAN single point with band energies (12 atoms, 72 k-points, bands at 87 k-points): 10 s on 16 vCPUs (AMD EPYC).", "r²SCAN single point with band energies (12 atoms, 72 k-points, bands at 4 k-points): 13 s on 4 vCPUs (AMD EPYC).", "r²SCAN+SOC single point with band energies (12 atoms, 54 k-points, with a search for the band edges over many further k-points): 16 s on 16 vCPUs (AMD EPYC).", "Together these used 10 vCPU-minutes."]}}